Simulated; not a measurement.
{"formula": "Pd7Se2", "space_group": "P2_1/c", "property": "dilute substitutional solute", "of": {"solute": "Si"}, "method": {"name": "r²SCAN supercell, relaxed in a fixed cell and corrected for its strain", "program": "dft", "known_error": "In pure non-magnetic metals, plain r²SCAN missed 22 measured heats of solution by 0.13 eV on average and up to 0.5, 32 changes of volume by 0.6 Å³ and up to 3.8, with transition metals' the worst, and 18 bindings with a vacancy by 0.07 eV and up to 0.2, and all three heats at saturation were 0.3 to 0.7 eV too high; no compound was checked."}, "notes": ["One atom of Si took the place of one of Se or Pd in a supercell of 72 atoms that repeats every 10.7 Å, and the atoms were relaxed in the fixed cell. Each of five unlike sites was calculated.", "An element's sites are numbered in the order in which the structure lists them."], "structure": {"cell": {"a": 5.596, "b": 5.372, "c": 9.485, "beta": 93.62}, "sites": [["Pd", "2a", 0, 0, 0], ["Pd", "4e", 0.0708, 0.1547, 0.2926], ["Pd", "4e", 0.2955, 0.0816, 0.5738], ["Pd", "4e", 0.4696, 0.5985, 0.6498], ["Se", "4e", 0.2733, 0.7281, 0.8787]], "relaxed_in": "r²SCAN", "starting_structure": "a measured one from the Crystallography Open Database"}, "values": {"replaces": "Se", "heat_of_solution_from_its_element_eV": -2.37, "chemical_potential_of_the_replaced_atom_for_that_heat_from_its_element_eV": -0.8, "heat_of_solution_at_saturation_eV": 0.04, "change_of_volume_Å3_per_solute_atom": -4.9}, "ground_state": {"method": "r²SCAN", "program": "dft", "energy_above_hull_meV_per_atom": 17, "magnetic_order": "none"}, "notes_on_the_results": {"notes": ["Its heat of solution on Se is −2.37 eV, counted from Si (space group Fd-3m), so dissolving it gives off heat. That is for the growth of the host that favours the solute most, with a chemical potential, counted from the element at 0 K, of −0.80 eV for Se, in equilibrium with solid Pd₇Se₄ from the Materials Project and solid Pd₄Se from the Materials Project. The heat would be −0.50 eV on Pd2, −0.22 eV on Pd3, −0.21 eV on Pd1 and −0.05 eV on Pd4, in the growth that favours each. At saturation the heat on Se is 0.04 eV, with chemical potentials, counted from the elements at 0 K, of −2.41 eV for Si and −0.80 eV for Se, in equilibrium with solid Pd₇Se₄ from the Materials Project, solid Pd₄Se from the Materials Project and solid Pd₉Si₂ from the Materials Project. The higher the heat at saturation, the less dissolves.", "With the Si on Se, relaxing moves the nearest atoms: 8 Pd by 0.04 to 0.16 Å inwards. The Si ends 0.07 Å off the site, and as nearest neighbours has 8 Pd at 2.36 to 2.74 Å. By the cell's stress and the host's bulk modulus, each atom of Si would shrink the crystal by 4.9 Å³, or 31% of a mean atom's volume. This state has no moments, and no run started with one on the solute.", "On Pd2 the Si would change the volume by +5.8 Å³, ends 0.52 Å off the site, and has 7 Pd at 2.37 to 2.56 Å. On Pd3 it would change the volume by +7.7 Å³, ends 0.59 Å off the site, and has 7 Pd at 2.37 to 2.78 Å. On Pd1 it would change the volume by +6.8 Å³, ends 0.53 Å off the site, and has 6 Pd at 2.37 to 2.52 Å and 1 Se at 2.74 Å.", "With the Si on Pd4, a check fails. Of the 42 atoms over 5.0 Å away, it moves 4 by more than the 0.5 Å that is allowed. The largest such move is Se's 0.73 Å, so the supercell may be too small for it, or the crystal unstable. That bears only on a much dearer site's figure.", "No site between the atoms was calculated. Each cell was relaxed again after the Si had been pushed 0.3 Å off its place, so that no symmetry could hold it. That lowered the cell's energy by 0.05 eV for the lone Si on Pd1, and the results above are for that form. A lower form may still have been missed. Zero-point motion and the entropy of vibrations are left out."]}, "run_times": {"this_property": ["Choice of a supercell: 2 s on 16 vCPUs (AMD EPYC).", "r²SCAN single point (18 atoms, 576 k-points): 45 s on 16 vCPUs (AMD EPYC).", "r²SCAN single point, 14 runs: from 39 s (18 atoms, 576 k-points) to 9.1 min (72 atoms, 144 k-points) on 16 vCPUs (AMD EPYC), summing to 68 min.", "r²SCAN relaxation in a fixed cell, 16 runs (72 atoms, 18 k-points): from 68 s (4 steps) to 4.6 min (10 steps) on 16 vCPUs (AMD EPYC), summing to 46 min.", "Together these used 30 vCPU-hours.", "Its runs, timed or not, include those on the perfect crystal, but not any shared ones behind its elements' energies and its competing phases."]}}